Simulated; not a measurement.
{"formula": "Hf2Zr3In3", "space_group": "Immm", "property": "orbital make-up of the electronic states", "method": {"name": "r²SCAN, with Löwdin's projections of the states", "program": "our DFT code", "known_error": "In our tests on 61 crystals, our DFT code and VASP agreed within 0.05 eV on a centre and 1 point on a share nine times in ten, but another choice of orbitals often changes a share by 10 to 60% of itself, and typically moves a centre by 0.1 eV, or by 0.3 for an early metal's d and 0.7 for a metal's p."}, "notes": ["Our DFT code projects the states on free atoms' orbitals, made orthogonal by Löwdin's method, and our own script averages over energy, so counts and shares are approximate.", "A shell's centre is the mean energy of the middle 80% of its filled states, over all its element's atoms, and its marks are the means around their 10% and 90% points. Its count includes its share of the bonds, so a formally empty shell has one too.", "Energies are from the Fermi level, and states are counted down to −17 eV. A shell may have gaps between its marks, so its centre is a mean and needn't be a level. Weight in a distant band can pull a mark far out, and the centre too.", "Densities of states are of both spins, and are converged to about 5%, except beside narrow peaks and in dips. Those at the Fermi level are averaged over about 0.1 eV, so beside a steep edge they take in its tail.", "The rest of the states lies in shells that aren't named, such as most elements' outer s, or in no orbital, as between the atoms. Most metals' empty p shells aren't projected on, so their neighbours' counts and shares take in part of that weight.", "These states are calculated without spin–orbit coupling, which would split Hf 5d and In 5p."], "structure": {"cell": {"a": 4.269, "b": 4.41, "c": 18.752}, "sites": [["Hf", "4i", 0, 0, 0.2481], ["Zr", "2a", 0, 0, 0], ["Zr", "4j", 0.5, 0, 0.3761], ["In", "2c", 0.5, 0.5, 0], ["In", "4j", 0.5, 0, 0.1282]], "relaxed_in": "r²SCAN", "starting_structure": "a calculated one from the Alexandria database"}, "values": {"filled_shells": {"Hf 5d": {"electrons_per_atom": 3.0, "centre_eV": -1.48, "lower_mark_eV": -4.0, "upper_mark_eV": -0.3}, "Zr 4d": {"electrons_per_atom": 3.1, "centre_eV": -1.54, "lower_mark_eV": -4.5, "upper_mark_eV": -0.3}, "In 5s": {"electrons_per_atom": 1.1, "centre_eV": -6.12, "lower_mark_eV": -7.8, "upper_mark_eV": -3.1}, "In 5p": {"electrons_per_atom": 2.3, "centre_eV": -2.5, "lower_mark_eV": -5.6, "upper_mark_eV": -0.7}}, "states_at_the_fermi_level_per_eV_per_atom": 0.7, "mean_states_per_eV_per_atom_in_ranges_from_the_fermi_level": {"−1.5 to 0 eV": 0.97, "−0.3 to 0 eV": 0.72, "0 to 0.3 eV": 0.69, "0 to 1.5 eV": 0.69}, "shares_at_the_fermi_level_percent": {"Zr 4d": 53, "Hf 5d": 32, "In 5p": 9, "In 5s": 1, "the rest": 5}, "states_at_the_fermi_level_per_eV_per_atom_of_its_element": {"Hf 5d": 0.9, "Zr 4d": 0.99, "In 5s": 0.011, "In 5p": 0.18}}, "ground_state": {"method": "r²SCAN", "program": "our DFT code", "energy_above_hull_meV_per_atom": 5, "magnetic_order": "none"}, "notes_on_the_results": {"notes": ["Within 1.5 eV of the Fermi level the density of states, per eV and atom and averaged over about 0.1 eV, is highest (1.45) at −1.10 eV. It stays above half of that from −1.73 to −0.23 eV, which reaches beyond those 1.5 eV. Within 1.5 eV of the Fermi level it is lowest (0.58) at +1.10 eV."]}, "run_times": {"this_property": ["Our DFT code, r²SCAN single point with density of states (8 atoms, 9×9×9 k-mesh, 16×16×16 k-mesh for the density of states): 52 s on 16 vCPUs (AMD EPYC)."]}}